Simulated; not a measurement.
{"formula": "CrPO4·H2O", "space_group": "C2/c", "property": "band gap", "method": {"name": "HSE06, without phonons or spin–orbit coupling", "program": "dft", "known_error": "In our tests on 44 magnetic insulators of 3d metals, HSE06 missed the measured gap, mostly an edge of absorption, by 0.7 eV on average, and was usually too wide."}, "notes": ["Excitations within a partly filled d shell can absorb light far below this gap.", "Coordinates of k are in the reciprocal axes of the conventional cell.", "The remaining notes are on the crystal's structure and ground state.", "r²SCAN+U can choose the wrong magnetic order, or give one to a crystal that really has none."], "structure": {"cell": {"a": 6.562, "b": 7.768, "c": 7.283, "beta": 116.18}, "sites": [["Cr", "4c", 0.25, 0.25, 0], ["H", "8f", 0.0928, 0.0445, 0.7005], ["P", "4e", 0, 0.4185, 0.25], ["O", "4e", 0, 0.8786, 0.25], ["O", "8f", 0.0212, 0.3086, 0.0864], ["O", "8f", 0.2148, 0.4661, 0.8476]], "relaxed_in": "r²SCAN+U (U = 1 eV on Cr)", "starting_structure": "a guess, made by putting other elements into another crystal's structure, and relaxing or resizing it with learned potentials"}, "values": {"band_gap_eV": 4.03, "gap_type": "direct", "valence_top_at": "zone-boundary point k = (0.5, 0.5, −0.5)", "conduction_bottom_at": "zone-boundary point k = (0.5, 0.5, −0.5)", "least_direct_gap_eV": 4.03, "sizes_of_the_largest_moments_within_atomic_spheres_μB": {"Cr": 2.42}}, "ground_state": {"method": "r²SCAN+U", "program": "dft", "energy_above_hull_meV_per_atom": 0, "band_gap_eV": 2.46, "magnetic_order": "ferromagnetic"}, "notes_on_the_results": {"notes": ["Both edges belong to the majority spin.", "The valence bands are as high at the zone-boundary point k = (0, 1, 0), to within 0.01 eV."]}, "run_times": {"this_property": ["HSE06 single point with band energies (18 atoms, 45 k-points, bands at 6 k-points, spin-polarised): 29 s on 16 vCPUs (Intel Xeon)."]}}